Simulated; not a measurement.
{"title": "BH₃(g) → BH₂* + H*, at an atom of a step's edge and a top atom bonded to it (bare C and bare Si) on otherwise H-covered 4H-SiC(0001) with bilayer steps", "sort": "dissociative adsorption", "process": "epitaxy on 4H-SiC from the vapour, or its doping, pretreatment or contamination", "equation": "BH₃(g) → BH₂* + H*", "surface": "H-covered 4H-SiC(0001) with bilayer steps: the face that ends in Si, with a strip of the top bilayer, four zigzag chains wide, that runs along ⟨11-20⟩ and repeats every eight. The slab is two atomic layers thinner between the strips. The site is at the edge that ends in atoms with one dangling bond each. At the other edge, a top atom of Si is bonded to the lower terrace, and one of C bears two H. The terraces are far narrower than an off-axis wafer's, and only one of the polytype's two sorts of bilayer is on top. Each dangling bond bears H, except at the reacting site. The site is an atom of a step's edge and a top atom bonded to it (C and Si), which are bare. What it costs to uncover a site isn't counted. In the equation, * marks a group on the surface.", "molecules": ["borane"], "series": [{"series": "dissociative adsorption, as the site changes (reaction: BH₃(g) → BH₂* + H*; crystal: 4H-SiC; face: (0001) with bilayer steps; cover of the other sites: H)", "what_changes": "the site", "here": "at an atom of a step's edge and a top atom bonded to it (bare C and bare Si)"}, {"series": "dissociative adsorption, as the reaction changes (crystal: 4H-SiC; face: (0001) with bilayer steps; cover of the other sites: H; at an atom of a step's edge and a top atom bonded to it (bare C and bare Si))", "what_changes": "the reaction", "here": "BH₃(g) → BH₂* + H*"}, {"series": "dissociative adsorption, as the face changes (reaction: BH₃(g) → BH₂* + H*; crystal: 4H-SiC; cover of the other sites: H; site: an atom of a step's edge and a top atom bonded to it)", "what_changes": "the face", "here": "(0001) with bilayer steps, at an atom of a step's edge and a top atom bonded to it (bare C and bare Si)"}], "method": {"slab": "The slab has 6 atomic layers, and was built at the bulk's r²SCAN+rVV10 lattice constants. Its lowest two layers are held, as is the underside's ending of H. The top's reconstruction and cover were chosen, and weren't tested against others. For this record DFT relaxed all but the 96 held atoms of the slab's 222 (Si₈₀C₈₀H₆₂), in a periodic cell of 12.30 by 21.30 Å at 90° (2.62 nm²) that is 22.5 Å high.", "dft": "Plane-wave PAW DFT in our DFT code, with a cutoff of 510 eV (around which the plane waves fade out), the single k-point (0.25, 0.25), Gaussian smearing of 0.02 eV and a dipole correction. Each gas is one molecule in a box, at the same cutoff. Structures were converged on r²SCAN+rVV10's own forces, to 0.03 eV/Å unless a doubt says otherwise, by our optimiser, in which a learned potential only chooses the next point. Each energy is then a single point with a search for lower electronic states, magnetic ones included. The values in HSE06-D3(BJ), rev-vdW-DF2, RPBE and ωB97M-V are such single points on r²SCAN+rVV10's structures, and not those methods' own minima or saddles. RPBE has no dispersion term, so can put a state that dispersion binds, as it does a large adsorbed molecule, far too high.", "search": "Paths were searched with the potential PET-MAD (PET-MAD-S 1.6, learned from r²SCAN without spin), with D3(BJ) added. From 2 choices of reacting atoms it relaxed 80 poses with the bonds half made, tried to climb from 5 of them to saddles, and drove the bonds from 10 other starts, and found 3 paths, repeats included. The choices were of these sorts: BH₂ goes to the C atom and H to the Si atom; BH₂ goes to the Si atom and H to the C atom. One of the lowest paths was then tried in DFT. A lower path, or another reaction altogether, may exist. Any barrier between the gas and the path's start wasn't searched for in DFT.", "zero_point_terms": "They are harmonic, from the vibrations of 14 atoms at and around the reacting bonds, with all the others held. Each is for r²SCAN+rVV10's own states, and needn't suit a method whose value is between others."}, "known_errors": ["This sort of step missed our check against measurements. Against 3 measured activation energies of hydrides' and HCl's sticking on Si(001) and Ge(001), with zero-point terms added and the lowest of our mechanisms for each, r²SCAN+rVV10 was off by 0.33 eV on average (98% of their mean size), and too low in each. On the same structures the error was 0.26 eV (77%) in HSE06-D3(BJ), 0.21 eV (62%) in rev-vdW-DF2, 0.19 eV (57%) in RPBE. An apparent activation energy of sticking is only a rough measure of the saddle's energy from the gas.", "In 94 random steps of this kind, a second search with two to four times the tries found a path more than 0.1 eV lower, or one with no barrier, in 6, where barriers averaged 1.0 eV. Six slower ones hadn't ended, and neither search can find a mechanism that wasn't among its routes.", "On our structures, mostly of non-metals, VASP's single points repeated 133 of r²SCAN+rVV10's barriers to 0.008 eV on average (1% of their mean size), and 159 reaction energies to 0.012 eV (1%). A finer k-mesh moved such values by under 0.01 eV on average (under 1%), and by 0.17 eV at most.", "Energies are electronic ones, extrapolated to no smearing, with no zero-point, thermal or entropy terms and no spin–orbit coupling. They hold for this slab and coverage, and the slab's size wasn't varied for this case."], "doubts": ["Some of these results are doubtful; see the notes after them."], "reacting_bonds": {"site_and_mechanism": "BH₂ goes to the C atom and H to the Si atom", "bonds_to_form": ["B223–C30", "H224–Si15"], "bonds_to_break": ["B223–H224"]}, "outcome": "No barrier was found along this path. DFT followed it downhill to the reacted state. It starts 0.31 eV below the reactants apart, with the gas's nearest atom 2.5 Å from one of the surface's. The gas can also stay whole, as the adsorbed complex, and the barrier from that is unknown.", "values": [{"quantity": "barrier from the path's start to its end", "definition": "No saddle was found, in r²SCAN+rVV10. The other methods didn't test that.", "eV": {"r²SCAN+rVV10": 0.0}}, {"quantity": "adsorption energy", "definition": "The energy of the adsorbed complex less that of the reactants apart. It's negative where the gas binds, before it reacts. Only places near the reacting sites were searched.", "eV": {"r²SCAN+rVV10": -1.18, "HSE06-D3(BJ)": -1.22, "rev-vdW-DF2": -1.1, "RPBE": -0.77, "ωB97M-V": -1.0}, "agreement": "The slab's 4 methods with dispersion agree on the sign, and span 0.22 eV, or 19% of r²SCAN+rVV10's value. RPBE, without dispersion, has the same sign as r²SCAN+rVV10.", "zero_point_term_to_add_eV": {"r²SCAN+rVV10": 0.12}}, {"quantity": "reaction energy", "definition": "The energy of the path's end less that of the reactants apart. It's negative where the step releases energy. The product is the minimum in which this path ends, and may not be the lowest.", "eV": {"r²SCAN+rVV10": -3.23, "HSE06-D3(BJ)": -3.33, "rev-vdW-DF2": -3.09, "RPBE": -2.51, "ωB97M-V": -3.28}, "agreement": "The slab's 4 methods with dispersion agree on the sign, and span 0.24 eV, or 7% of r²SCAN+rVV10's value. RPBE, without dispersion, has the same sign as r²SCAN+rVV10.", "zero_point_term_to_add_eV": {"r²SCAN+rVV10": 0.14}}], "states": {"about": "All of these are r²SCAN+rVV10's, unless a key names another method. An atom's number is its place in the cell, and a bonded neighbour is any atom within about 1.3 times the sum of the covalent radii, which at a saddle can be a mere contact. Energies count from the surface before the step, with any arriving gas far away. Stiff vibrations are the harmonic ones above 1300 cm⁻¹, of the atoms around the reacting bonds alone. Bader's charges are left out where their basins were doubtful, and on a slab with covalent bonds between like atoms, where their signs can mislead. Löwdin's are on another scale, and are too positive by the electrons that their orbitals miss, as their mean shows. A slab's gap and edges are those of the whole thin slab at its k-points, surface states and underside included, so they aren't the material's own. Those points omit Γ, so they can overstate even the slab's gap, and serve only to compare states. Where a molecule has no bound empty level, its LUMO is a state of its box. The dipole is the whole cell's, and is positive where its positive end is on top.", "in_order": [{"state": "the surface before the step", "is": "a minimum", "stiff_vibrations_per_cm": [2165, 3042], "bonded_neighbours_Å": {"Si15": "C30 1.73, C31 1.83, C27 1.84", "C30": "Si15 1.73, Si14 1.83, Si46 1.84"}, "loewdin_charges_e": {"Si15": 1.16, "C30": -1.04, "mean of all atoms": 0.04}, "gap_eV": {"r²SCAN+rVV10": 2.05, "HSE06-D3(BJ)": 2.69}, "band_edges_from_the_vacuum_eV": {"r²SCAN+rVV10": {"highest_filled": -5.47, "lowest_empty": -3.43}, "HSE06-D3(BJ)": {"highest_filled": -5.84, "lowest_empty": -3.14}}, "dipole_e_Å": -2.35}, {"state": "the arriving gas", "is": "a molecule of BH₃", "lengths_Å": {"B223–H224": 1.19}, "stiff_vibrations_per_cm": [2560, 2691, 2692], "bonded_neighbours_Å": {"B223": "H225 1.19, H226 1.19, H224 1.19", "H224": "B223 1.19"}, "loewdin_charges_e": {"B223": 0.02, "H224": 0.06, "mean of all atoms": 0.05}, "homo_lumo_gap_eV": {"r²SCAN+rVV10": 6.27, "HSE06-D3(BJ)": 7.17}}, {"state": "the adsorbed complex", "is": "a minimum off the path, the lowest that was found with the gas whole, which may lie at another site", "energy_eV": -1.18, "lengths_Å": {"B223–H224": 1.32, "B223–H206": 1.32, "H224–Si15": 1.71}, "stiff_vibrations_per_cm": [1850, 1943, 2566, 2686, 3026], "bonded_neighbours_Å": {"Si15": "H224 1.71, C30 1.76, C31 1.86, C27 1.88", "H206": "B223 1.32, Si14 1.71", "B223": "H226 1.19, H225 1.19, H224 1.32, H206 1.32", "H224": "B223 1.32, Si15 1.71"}, "loewdin_charges_e": {"Si15": 1.17, "H206": -0.01, "B223": -0.24, "H224": -0.01, "mean of all atoms": 0.04}, "gap_eV": {"r²SCAN+rVV10": 2.63, "HSE06-D3(BJ)": 3.25}, "dipole_e_Å": -2.41, "other_bonds_since_the_reactants": "H206–B223 formed"}, {"state": "the path's start", "is": "no minimum, but the point from which DFT's free relaxation began, as the potential's search placed it", "energy_eV": -0.31, "lengths_Å": {"B223–C30": 3.22, "H224–Si15": 3.46, "B223–H224": 1.2}}, {"state": "the path's end", "is": "a minimum", "energy_eV": -3.23, "lengths_Å": {"B223–C30": 1.55, "H224–Si15": 1.49, "B223–H224": 2.91}, "stiff_vibrations_per_cm": [2171, 2178, 2547, 2602, 3025], "bonded_neighbours_Å": {"Si15": "H224 1.49, C31 1.87, C27 1.88, C30 1.89", "C30": "B223 1.55, Si15 1.89, Si14 1.89, Si46 1.90", "B223": "H225 1.20, H226 1.20, C30 1.55", "H224": "Si15 1.49"}, "loewdin_charges_e": {"Si15": 0.99, "C30": -0.86, "B223": 0.02, "H224": -0.1, "mean of all atoms": 0.04}, "gap_eV": {"r²SCAN+rVV10": 3.23, "HSE06-D3(BJ)": 3.88}, "dipole_e_Å": -2.45}]}, "structures": {"about": "Positions in Å of the reacting groups and the atoms that hold them, with the vacuum along +z. The slab is periodic in its plane, so two bonded atoms may be printed a cell apart. The minima and saddles are r²SCAN+rVV10's.", "the path's start": "Si14 3.10 8.78 12.75; Si15 6.09 8.81 12.44; C27 6.15 6.99 12.17; C30 4.60 9.66 12.15; C31 7.69 9.64 12.13; Si46 4.61 9.78 10.30; B223 4.76 11.36 14.88; H224 5.95 11.28 14.86; H225 4.22 12.28 14.35; H226 4.14 10.60 15.56", "the path's end": "Si14 3.06 8.76 12.74; Si15 6.16 8.76 12.74; C27 6.15 6.98 12.12; C30 4.61 9.67 12.17; C31 7.69 9.63 12.11; Si46 4.61 9.76 10.27; B223 4.62 10.92 13.09; H224 6.17 8.73 14.23; H225 5.64 11.37 13.54; H226 3.61 11.38 13.54"}, "notes_on_the_results": {"doubts": ["In the adsorbed complex the molecule is bonded to H206, outside the named site. So a value that counts from or to that complex isn't this site's own."]}, "run_times": ["relaxations with the learned potential PET-MAD and D3(BJ) (222 atoms): 56 s on 8 vCPUs (AMD EPYC).", "search for the step's paths with the learned potential PET-MAD and D3(BJ) (226 atoms): 5,326 s on 16 vCPUs (AMD EPYC).", "r²SCAN+rVV10 relaxation in our DFT code, with the learned potential PET-MAD choosing the steps, 3 runs (222 to 226 atoms): 125 to 191 s each on 16 vCPUs (AMD EPYC, Intel Xeon).", "r²SCAN+rVV10 single point in our DFT code, with a search for lower electronic states, 5 runs (222 to 226 atoms): 112 to 487 s each on 16 vCPUs (AMD EPYC, AMD EPYC 9755, Intel Xeon).", "r²SCAN+rVV10 relaxation of a molecule in our DFT code, with the learned potential PET-MAD choosing the steps (4 atoms): 18 s on 8 vCPUs (AMD EPYC).", "r²SCAN+rVV10 single point of a molecule in our DFT code, with a search for lower electronic states (4 atoms): 20 s on 8 vCPUs (AMD EPYC).", "r²SCAN+rVV10 search for saddles and their ends in our DFT code, with the learned potential PET-MAD choosing the steps (226 atoms): 1,018 s on 16 vCPUs (Intel Xeon).", "rev-vdW-DF2 single point of a molecule in our DFT code, with a search for lower electronic states (4 atoms): 9 s on 8 vCPUs (AMD EPYC).", "RPBE single point of a molecule in our DFT code, with a search for lower electronic states (4 atoms): 6 s on 8 vCPUs (AMD EPYC).", "HSE06-D3(BJ) single point of a molecule in our DFT code, with a search for lower electronic states (4 atoms): 12 s on 8 vCPUs (AMD EPYC).", "ωB97M-V single point of a molecule in our DFT code, with a search for lower electronic states (4 atoms): 25 s on 8 vCPUs (AMD EPYC).", "rev-vdW-DF2 single point in our DFT code, with a search for lower electronic states (222 atoms): 130 s on 16 vCPUs (AMD EPYC).", "RPBE single point in our DFT code, with a search for lower electronic states (222 atoms): 99 s on 16 vCPUs (AMD EPYC).", "HSE06-D3(BJ) single point in our DFT code, with a search for lower electronic states (222 atoms): 28 s on one H200.", "ωB97M-V single point in our DFT code, with a search for lower electronic states (222 atoms): 86 s on one H200.", "rev-vdW-DF2 single points on 2 structures in our DFT code, with a search for lower electronic states (226 atoms): 399 s on 16 vCPUs (Intel Xeon).", "RPBE single points on 2 structures in our DFT code, with a search for lower electronic states (226 atoms): 278 s on 16 vCPUs (Intel Xeon).", "HSE06-D3(BJ) single points on 2 structures in our DFT code, with a search for lower electronic states (226 atoms): 3,580 s on 16 vCPUs (AMD EPYC).", "a run of our DFT code that needed more memory (226 atoms): 1,207 s on 16 vCPUs (AMD EPYC).", "ωB97M-V single points on 2 structures in our DFT code, with a search for lower electronic states (226 atoms): 5,723 s on 32 vCPUs (AMD EPYC).", "r²SCAN+rVV10 force constants by finite differences in our DFT code, 3 runs (222 to 226 atoms): 1,119 to 2,508 s each on 16 vCPUs (AMD EPYC, Intel Xeon).", "r²SCAN+rVV10 force constants by finite differences in our DFT code (4 atoms): 39 s on 8 vCPUs (AMD EPYC)."]}